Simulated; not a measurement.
{"formula": "Cs6AgBr5", "space_group": "C2/m", "property": "effective masses", "method": {"name": "r²SCAN+rVV10 without spin–orbit coupling or phonons, as the bare bands' conductivity masses, averaged over each edge's carriers at 300 K", "program": "The DFT code and BoltzTraP2 26.3.1", "known_error": "We have no test on bands as narrow as its holes', whose masses depend strongly on the functional, and whose real carriers often hop as small polarons, while in our tests the electrons' masses of 12 semiconductors were 8% off HSE06's."}, "notes": ["A carrier's mass is the harmonic mean over directions.", "The distance to the next band is the least at one k-point, among the states within 0.1 eV of the edge.", "Coordinates of k are in the reciprocal axes of the conventional cell.", "The remaining notes are on the crystal's structure and ground state.", "r²SCAN+rVV10 puts Cu's and Ag's filled d levels too high, so such a compound's gap is typically 1 to 2 eV too narrow, and can close."], "structure": {"cell": {"a": 8.889, "b": 15.398, "c": 8.888, "beta": 109.47}, "sites": [["Cs", "4i", 0.2551, 0, 0.7477], ["Cs", "8j", 0.2459, 0.3304, 0.7467], ["Ag", "2a", 0, 0, 0], ["Br", "2d", 0, 0.5, 0.5], ["Br", "4g", 0, 0.3329, 0], ["Br", "4h", 0, 0.1646, 0.5]], "relaxed_in": "r²SCAN+rVV10", "starting_structure": "a calculated one from the Alexandria database"}, "values": {"electron_mass_mₑ": 1.5, "electron_masses_by_direction_mₑ": {"along b": 1.4, "at 7° from [101]": 1.4, "at 7° from [10−1]": 1.8}, "electron_density_of_states_mass_mₑ": 1.4, "effective_density_of_conduction_states_at_300_K_per_cm3": 4.4e+19, "conduction_bottom_at": "zone-boundary point k = (0, 0, 0.5)", "distance_to_the_next_conduction_band_eV": 0.18, "hole_mass_mₑ": 10, "hole_masses_by_direction_mₑ": {"at 12° from [10−1]": 7.0, "along b": 12, "at 12° from [101]": 14}, "hole_density_of_states_mass_mₑ": 9.6, "effective_density_of_valence_states_at_300_K_per_cm3": 7.5e+20, "valence_top_at": "near k = (0.39, 0.94, −0.16)", "distance_to_the_next_valence_band_eV": 2.16}, "ground_state": {"method": "r²SCAN+rVV10", "program": "dft", "energy_above_hull_meV_per_atom": 78, "magnetic_order": "none"}, "run_times": {"this_property": ["r²SCAN+rVV10 single point with band energies, 5 runs (12 atoms, 3×3×3 k-mesh): from 15 s (bands at 33 k-points) to 71 s (bands at 320 k-points) on 16 vCPUs (Intel Xeon), summing to 3.5 min.", "r²SCAN+rVV10 single point with band energies (12 atoms, 3×3×3 k-mesh, bands at 1 k-point): 19 s on 4 vCPUs (Intel Xeon).", "BoltzTraP2, band interpolation and Boltzmann transport (12 atoms, 4 bands, 491 irreducible k-points): 3 s on 4 vCPUs (AMD EPYC).", "Together these used 57 vCPU-minutes."]}}